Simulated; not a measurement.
{"property": "core-level binding energies and their shifts (XPS)", "surface": "bare Ir(111)", "species": "Zr(NMe2)4 (tetrakis(dimethylamido)zirconium), adsorbed whole. Its Zr is bonded to 2 Ir of the surface; 2 of its N are each bonded to 1 Ir of the surface.", "structure_from": "r²SCAN+rVV10 in our DFT code relaxed it, after a search with a learned potential. It's the lowest structure found in which the adsorbate stays whole, and its reactions, which may lead lower, weren't searched for. In that functional it lies at -4.20 eV from the clean slab and the free adsorbate.", "series": ["Core levels after adsorption of compounds of Zr on bare Ir(111), changing the ligands", "Core levels after adsorption of the compounds M(NMe2)4 on bare Ir(111), changing the central atom M", "Core levels after adsorption of Zr(NMe2)4 on the close-packed faces of bare metals, changing the metal"], "slab": "The slab was cut from the bulk crystal, with 4 atomic layers. The lowest 2 are held at the bulk's places. Here its cell has 64 Ir, Zr, 8 C, 4 N and 24 H in all, on 1.02 nm², which makes 0.98 of the added species per nm².", "definition": "A binding energy is the energy that takes one electron out of that atom's core shell, with the other electrons relaxed and the nuclei held, as in the main line of an X-ray photoelectron spectrum (XPS). It counts from the Fermi level. For a shift from a gas, the clean face's work function is added. A shift is this line less the other, so that a positive one is a higher binding energy. Its initial-state part is the change in the depth of the shell's Kohn–Sham level without a hole, and its final-state part is the rest, which is negative where the hole is better screened. Satellites, multiplets and vibrations are left out.", "method": "Plane-wave PAW DFT in VASP 6.6.1, in r²SCAN, RPBE and PBEsol, all on that one structure, with a cutoff of 450 eV, real-space projectors, Gaussian smearing of 0.15 eV, a shifted 3×3 mesh, and the Coulomb kernel cut off across the vacuum. The PAW files are Ir, Zr_sv, C, N_GW and H. Each energy is the difference of two self-consistent total energies, with and without the hole (ΔSCF). The hole is spherical and has no spin, and the rest of the core is frozen. The runs have no spin. The electron goes to the Fermi level. Our own classical correction, for a charge and its mirror image with the calculated dipole, takes out the repulsion of the hole's periodic images. Charges are Bader's, from critic2, and count the hole's own. They're only a rough guide to a shift, since a hole makes its atom's basin swell, and the border between two atoms of one element moves easily. So a species' gain of Bader electrons overstates what the hole draws from the slab, most of all where its atom is bonded to the surface. A bond here is a distance within about 0.4 Å of the sum of two covalent radii.", "scale": "The calculation gives only differences, so each functional is made to match one measured line of each element, which no shift depends on: Zr 3d5/2 at 178.8 eV from the Fermi level in zirconium (as given by the X-Ray Data Booklet); N 1s at 405.52 eV in NH3 gas (as given by Jana and Herbert, 2023); C 1s at 290.84 eV in CH4 gas (as given by Wang and Chong, 2025); Ir 4f7/2 at 60.8 eV from the Fermi level in iridium (as given by the X-Ray Data Booklet).", "known_errors": "Our lab check was on faces of metals, clean and with atoms or small molecules. r²SCAN missed 19 measured shifts of the substrate's own top atoms by 0.07 eV on average, or 20% of their mean size (RPBE by 0.06 eV and PBEsol by 0.06 eV), and by 0.1 at most, and had the right sign in 15 of the 15 of 0.2 eV or more. It missed 34 binding energies by 0.20 eV on average, or 0.05% (RPBE by 0.26 eV and PBEsol by 0.27 eV), and by 0.7 at most. In a change of those from one species or surface to another it missed by 0.29 eV, or 23% of the changes' mean size. That met our own marks. It had no case like this one, with such a species on this sort of substrate, so these values' errors may be larger. A transition metal's own line in a compound is less sure: r²SCAN missed 6 measured shifts of Ti, Cr, Fe and Co between gases by 0.45 eV on average, or 18% (HSE06 by 0.30 eV). The scale of Zr is set in a metallic crystal, and carries over to other materials less well. On such scales r²SCAN's binding energies of gases were off from measurements by -0.1 to +0.1 eV for Sn, -1.2 to -0.3 eV for Ti, -1.1 to -0.3 eV for Cr, +0.3 to +0.4 eV for Fe and +0.2 to +0.9 eV for Co (at most 0.3%), and no other element was tested. A distance between such a line and another element's has that error too, and shifts between like compounds should be surer. On the molecules by which we chose the PAW files, r²SCAN's shifts differed on average from those of all-electron PySCF, whose whole core relaxes, by 0.05 eV for Zr (2%; 4 molecules; 0.05 eV in the final-state part alone), 0.04 eV for N (1%; 8 molecules; 0.02 eV in the final-state part alone) and 0.05 eV for C (1%; 10 molecules; 0.03 eV in the final-state part alone). No all-electron calculation has tested the frozen core of Ir. In tests on Al, Cu or Ru, a line moved by 0.02 eV on average and 0.07 at most with the holes twice as far apart, at the same coverage (6 holes, in PBEsol); by 0.01 eV on average and 0.02 at most with a finer k-mesh (6 holes, in PBEsol); by 0.04 eV on average and 0.14 at most with a cutoff of 600 eV and exact projectors (6 holes, in r²SCAN). At the top of a tall species the holes' distance moved one by 0.11 eV. No thicker slab of a metal was tested. No shift of a surface species from a free molecule was checked against measurements, and such a one also has the error of the face's vacuum level. The lines are for this coverage, and include the field of the species in the other cells. In three PBEsol tests outside metals, a quarter of the coverage moved a line by 0.14 to 0.37 eV, or 14 to 27% of the species' change to the vacuum level. A line also depends on its structure: bonds 0.02 Å shorter moved one molecule's Hf 4f by 0.22 eV.", "substrate": {"about": "Its own lines are of a hole in a supercell of 64 atoms of the bulk crystal, at the slab's calculated lattice. The scales' crystals have lattices of their own, so even a pure metal's line can differ a little from the one that sets its scale.", "binding_energy_eV": {"Ir 4f7/2": {"r²SCAN": 60.81, "RPBE": 60.81, "PBEsol": 60.81}}, "clean_face's_work_function_eV": {"r²SCAN": 5.56, "RPBE": 5.35, "PBEsol": 5.64}, "work_function_with_the_species_in_r²SCAN_eV": 3.9}, "lines": [{"line": "Zr 3d5/2", "atom": "Zr1", "which_is": "Zr in Zr(NMe2)4, bonded to 4 N, and to 2 Ir of the surface", "atoms_like_it_with_itself": 1, "bond_lengths_ang": {"N": [2.07, 2.07, 2.38, 2.38], "surface Ir": [2.87, 2.87]}, "height_over_the_clean_face's_outermost_heavy_atom_ang": 2.5, "binding_energy_eV": {"r²SCAN": 180.05, "RPBE": 179.95, "PBEsol": 179.82}, "shifts": [{"from": "free Zr(NMe2)4's Zr bonded to 4 N", "eV": {"r²SCAN": 0.4, "RPBE": 0.27, "PBEsol": 0.54}, "initial-state_part_in_r²SCAN_eV": 2.5, "final-state_part_in_r²SCAN_eV": -2.1}], "in_r²SCAN": {"bader_charge_without_and_with_the_hole_e": [2.27, 2.09], "species'_gain_of_bader_electrons_with_the_hole": 0.91, "correction_for_the_hole's_images_already_included_eV": -0.02}}, {"line": "N 1s", "atom": "N2", "which_is": "N in Zr(NMe2)4, bonded to 2 C and Zr, and to Ir of the surface", "atoms_like_it_with_itself": 2, "bond_lengths_ang": {"C": [1.47, 1.47], "Zr": [2.38], "surface Ir": [2.12]}, "height_over_the_clean_face's_outermost_heavy_atom_ang": 2.3, "binding_energy_eV": {"r²SCAN": 397.92, "RPBE": 398.0, "PBEsol": 398.15}, "shifts": [{"from": "free Zr(NMe2)4's N bonded to 2 C and Zr", "eV": {"r²SCAN": 0.64, "RPBE": 0.55, "PBEsol": 0.78}, "initial-state_part_in_r²SCAN_eV": 3.03, "final-state_part_in_r²SCAN_eV": -2.39}], "in_r²SCAN": {"bader_charge_without_and_with_the_hole_e": [-1.15, -1.16], "species'_gain_of_bader_electrons_with_the_hole": 0.69, "correction_for_the_hole's_images_already_included_eV": -0.01}}, {"line": "C 1s", "atom": "C3", "which_is": "C in Zr(NMe2)4, bonded to 3 H and N", "atoms_like_it_with_itself": 8, "bond_lengths_ang": {"H": [1.09, 1.1, 1.11], "N": [1.47]}, "height_over_the_clean_face's_outermost_heavy_atom_ang": 2.9, "binding_energy_eV": {"r²SCAN": 284.64, "RPBE": 284.66, "PBEsol": 284.62}, "shifts": [{"from": "free Zr(NMe2)4's C bonded to 3 H and N (the mean of 8 such atoms, at 290.89 eV in r²SCAN, which lie from 290.81 to 290.98)", "eV": {"r²SCAN": -0.69, "RPBE": -0.81, "PBEsol": -0.61}, "initial-state_part_in_r²SCAN_eV": 1.59, "final-state_part_in_r²SCAN_eV": -2.28}], "in_r²SCAN": {"bader_charge_without_and_with_the_hole_e": [0.33, -0.79], "species'_gain_of_bader_electrons_with_the_hole": 0.56, "range_of_the_like_atoms'_initial-state_shifts_from_this_one_eV": [-0.26, 0.16], "correction_for_the_hole's_images_already_included_eV": -0.02}}, {"line": "N 1s", "atom": "N4", "which_is": "N in Zr(NMe2)4, bonded to 2 C and Zr", "atoms_like_it_with_itself": 2, "bond_lengths_ang": {"C": [1.45, 1.45], "Zr": [2.07]}, "height_over_the_clean_face's_outermost_heavy_atom_ang": 3.7, "binding_energy_eV": {"r²SCAN": 397.35, "RPBE": 397.41, "PBEsol": 397.56}, "shifts": [{"from": "free Zr(NMe2)4's N bonded to 2 C and Zr", "eV": {"r²SCAN": 0.07, "RPBE": -0.02, "PBEsol": 0.19}, "initial-state_part_in_r²SCAN_eV": 1.81, "final-state_part_in_r²SCAN_eV": -1.74}], "in_r²SCAN": {"bader_charge_without_and_with_the_hole_e": [-1.28, -1.19], "species'_gain_of_bader_electrons_with_the_hole": 0.61, "correction_for_the_hole's_images_already_included_eV": -0.09}}, {"line": "Ir 4f7/2", "atom": "Ir5", "which_is": "surface Ir bonded to 9 Ir, and to Zr of the species", "atoms_like_it_with_itself": 2, "bond_lengths_ang": {"Ir": "2.67 to 2.78", "species Zr": [2.87]}, "height_over_the_clean_face's_outermost_heavy_atom_ang": 0.0, "binding_energy_eV": {"r²SCAN": 60.26, "RPBE": 60.27, "PBEsol": 60.28}, "shifts": [{"from": "the substrate's own line", "eV": {"r²SCAN": -0.55, "RPBE": -0.54, "PBEsol": -0.53}, "initial-state_part_in_r²SCAN_eV": -0.63, "final-state_part_in_r²SCAN_eV": 0.08}], "in_r²SCAN": {"bader_charge_without_and_with_the_hole_e": [-0.31, -0.43], "correction_for_the_hole's_images_already_included_eV": 0.0}}, {"line": "Ir 4f7/2", "atom": "Ir6", "which_is": "surface Ir bonded to 9 Ir, and to N of the species", "atoms_like_it_with_itself": 2, "bond_lengths_ang": {"Ir": "2.73 to 2.80", "species N": [2.12]}, "height_over_the_clean_face's_outermost_heavy_atom_ang": 0.2, "binding_energy_eV": {"r²SCAN": 60.69, "RPBE": 60.68, "PBEsol": 60.69}, "shifts": [{"from": "the substrate's own line", "eV": {"r²SCAN": -0.12, "RPBE": -0.12, "PBEsol": -0.12}, "initial-state_part_in_r²SCAN_eV": -0.22, "final-state_part_in_r²SCAN_eV": 0.1}], "in_r²SCAN": {"bader_charge_without_and_with_the_hole_e": [0.13, -0.03], "correction_for_the_hole's_images_already_included_eV": 0.0}}], "agreement_of_the_functionals": {"shifts_whose_sign_they_agree_on": 5, "shifts_whose_sign_they_disagree_on": 0, "other_shifts_within_0.1_eV_of_zero_in_one_or_more": 1, "their_mean_span": "0.16 eV, or 38% of the shifts' mean size"}, "clean_face's_top_atoms'_binding_energies_in_r²SCAN_eV": ["Ir bonded to 9 Ir, 0.0 Å deep: 60.34", "Ir bonded to 12 Ir, 2.2 Å deep: 60.96"], "structure": {"about": "In Å, with z along the outward normal. The atoms with lines are numbered, and the rest of the species and the slab's nearest atoms follow.", "cell_ang": [[10.844, 0.0, 0.0], [-5.422, 9.391, 0.0], [0.0, 0.0, 23.0]], "atoms": ["Zr1 0.00 0.00 0.00", "N2 -2.05 1.19 -0.23", "C3 3.22 -0.52 0.33", "N4 -0.88 -1.43 1.21", "Ir5 0.69 1.20 -2.51", "Ir6 2.03 -1.18 -2.34", "N 2.04 -1.20 -0.23", "C 2.03 -2.54 0.35", "H 4.15 -1.00 -0.01", "H 3.24 0.53 0.02", "H 3.19 -0.57 1.42", "H 2.95 -3.09 0.08", "H 1.18 -3.12 -0.03", "H 1.95 -2.48 1.44", "C 1.29 2.80 1.00", "N 0.88 1.43 1.21", "C 1.31 0.98 2.52", "H 2.38 2.90 1.07", "H 1.00 3.15 0.01", "H 0.85 3.47 1.75", "H 1.15 -0.09 2.66", "H 0.77 1.51 3.33", "H 2.38 1.18 2.67", "C -2.04 2.53 0.35", "C -3.22 0.50 0.33", "H -1.19 3.11 -0.03", "H -1.96 2.47 1.44", "H -2.96 3.09 0.08", "H -3.19 0.55 1.42", "H -4.16 0.98 -0.01", "H -3.24 -0.55 0.02", "C -1.30 -2.80 0.99", "C -1.30 -0.99 2.53", "H -1.01 -3.14 0.00", "H -0.85 -3.47 1.74", "H -2.39 -2.90 1.07", "H -0.76 -1.52 3.33", "H -1.14 0.08 2.67", "H -2.37 -1.18 2.69", "Ir -2.05 1.18 -2.34", "Ir 0.65 -3.54 -2.54", "Ir -0.68 3.53 -2.54", "Ir 4.75 -1.19 -2.53", "Ir 6.07 1.17 -2.53", "Ir 7.44 -1.19 -2.54", "Ir 3.38 1.19 -2.54", "Ir -0.69 1.94 -4.68", "Ir 2.03 3.52 -2.53", "Ir 0.67 -0.40 -4.67", "Ir 2.03 1.95 -4.72", "Ir 2.01 -5.85 -2.53", "Ir 3.40 -3.53 -2.53", "Ir -0.71 -1.21 -2.51", "Ir -2.05 -3.53 -2.53", "Ir 2.03 -2.72 -4.68", "Ir 3.36 -0.40 -4.67"]}, "run_times": ["the ground state of a slab in VASP, in PBEsol and then RPBE and then r²SCAN (101 atoms): 2,103 s on 16 vCPUs (Intel Xeon).", "a core hole of a slab in VASP, in PBEsol and then RPBE and then r²SCAN, 6 runs (101 atoms): 1,791 to 3,346 s each on 16 vCPUs (AMD EPYC, Intel Xeon)."]}